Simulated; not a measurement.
{"formula": "Tl5PaS5", "space_group": "C2/m", "property": "spin–orbit splittings at the band edges", "method": {"name": "r²SCAN with spin–orbit coupling", "program": "dft", "known_error": "In our tests on 11 semiconductors with no atom heavier than tellurium, r²SCAN's split-off energies were typically 5% under the measured ones (in Carrier and Wei, arXiv:cond-mat/0403409), while its gaps are usually too narrow, and its spin splittings have had only one test against measurement (Sakano et al., arXiv:1205.3005)."}, "notes": ["The bands, and so the gap, were made self-consistent with spin–orbit coupling, with no atom moved.", "The crystal has an inversion, which with time reversal keeps every level twofold, so no band's spins are split.", "Coordinates of k are in the reciprocal axes of the conventional cell.", "The remaining notes are on the crystal's structure and ground state.", "Few compounds of Pa have been made, so a missing competing phase is likelier than usual.", "The gap in r²SCAN+rVV10 is typically 20 to 30% too narrow, by our tests.", "With spin–orbit coupling a gap in r²SCAN+rVV10 is usually too narrow, so it needn't be nearer the real one than the gap without."], "values": {"r²SCAN_gap_without_the_coupling_eV": 1.47, "r²SCAN_gap_with_the_coupling_eV": 1.35, "valence_top_at": "near k = (0, 0.51, 0)", "conduction_bottom_at": "near k = (0.17, 0.24, 0.06)", "valence_spin_splitting_meV": 0, "valence_spin_splitting_coefficient_α_eV_Å": 0, "conduction_spin_splitting_meV": 0, "conduction_spin_splitting_coefficient_α_eV_Å": 0}, "structure": {"cell": {"a": 13.668, "b": 5.731, "c": 8.911, "beta": 114.21}, "sites": [["Tl", "2a", 0, 0, 0], ["Tl", "4i", 0.2941, 0, 0.1932], ["Tl", "4i", 0.3552, 0, 0.7083], ["Pa", "2c", 0, 0, 0.5], ["S", "2d", 0, 0.5, 0.5], ["S", "4i", 0.1358, 0, 0.802], ["S", "4i", 0.1587, 0, 0.4073]], "relaxed_in": "r²SCAN+rVV10", "starting_structure": "a calculated one from the Alexandria database"}, "ground_state": {"method": "r²SCAN+rVV10", "program": "dft", "energy_above_hull_meV_per_atom": 21, "magnetic_order": "none"}, "notes_on_the_results": {"notes": ["Without the coupling, neither edge is a threefold level that lies clear of the other bands, so no split-off energy is given."]}, "run_times": {"this_property": ["r²SCAN single point, 2 runs (11 atoms): 14 s (36 k-points) and 29 s (135 k-points) on 4 vCPUs (Intel Xeon).", "r²SCAN single point with band energies (11 atoms, 36 k-points, bands at 88 k-points): 6 s on 16 vCPUs (AMD EPYC).", "r²SCAN single point with band energies, 3 runs (11 atoms, 36 k-points): from 16 s (bands at 15 k-points) to 28 s (bands at 46 k-points) on 4 vCPUs (Intel Xeon), summing to 61 s.", "r²SCAN+SOC single point with band energies (11 atoms, 36 k-points, with a search for the band edges over many further k-points): 21 s on 16 vCPUs (Intel Xeon).", "Together these used 14 vCPU-minutes."]}}